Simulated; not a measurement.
{"formula": "La4Pd3Au", "space_group": "Pmm2", "property": "relaxed structure and formation energy", "method": {"name": "r²SCAN", "program": "dft", "known_error": "On alloys and other crystals with few anions or none in our tests, it missed measured formation enthalpies by 0.05 eV per atom and volumes by 1.5% on average. Its competing phases and elements may have used any of our builds. Put on one zero, their energies agreed within 0.13 meV per atom in nine of ten, but about one magnetic run in fifty ended in another state."}, "notes": ["A learned potential took the relaxation's first steps, and DFT finished it. No distortion of lower symmetry was looked for, except any that an order of spins or orbitals brings, so the crystal may be unstable against one.", "The values with spin–orbit coupling rest on a further run, with no atom moved. All the others leave it out.", "The hull is built from a list of measured and predicted phases of these elements, in the same method. Most of those were relaxed by a learned potential and then loosely by DFT, which in a few left the potential's cell as it was.", "In our tests the cohesive energies of 22 transition metals missed by 0.4 eV per atom on average, and a compound carries its elements' errors in proportion.", "The states at the Fermi level are averaged over about 0.1 eV.", "A label such as La1 counts that element's sites, in the structure's order.", "The formation energy is relative to double hcp La, fcc Pd (ferromagnetic in r²SCAN, unlike the real metal; the moments lower that metal by about 10 meV per Pd atom) and fcc Au.", "Our list of phases has no other structure of this formula, so none was compared."], "values": {"formation_energy_eV_per_atom": -0.854, "energy_above_hull_meV_per_atom": 4, "cohesive_energy_eV_per_atom": 4.78, "band_gap_eV": 0.0, "states_at_fermi_level_per_eV_per_atom": 0.81, "unenhanced_sommerfeld_coefficient_mJ_per_K2_per_mol_of_atoms": 1.9, "density_g_per_cm3": 8.49, "volume_Å3_per_atom": 26.19, "magnetic_order": "none", "formation_energy_with_spin_orbit_eV_per_atom": -0.861, "band_gap_with_spin_orbit_eV": 0.0, "states_at_fermi_level_with_spin_orbit_per_eV_per_atom": 0.79, "dimensions_of_bonding": 3, "is_polar": true, "nearest_neighbours_Å": {"La–Pd": 3.04, "Pd–Au": 3.05}, "neighbours": {"La1": "3 Pd (1 at 3.10 and 2 at 3.20 Å), 4 Au at 3.13 Å and 8 La (2 at 3.88, 2 at 3.99 and 4 at 4.05 Å)", "La2": "5 Pd (1 at 3.04 and 4 at 3.14 Å), 2 Au at 3.22 Å and 8 La (2 at 3.88, 4 at 3.98 and 2 at 3.99 Å)", "La3": "7 Pd (1 at 3.10, 4 at 3.13 and 2 at 3.18 Å) and 8 La (2 at 3.76, 4 at 3.98 and 2 at 3.99 Å)", "La4": "6 Pd (4 at 3.12 and 2 at 3.13 Å), 1 Au at 3.19 Å and 8 La (2 at 3.76, 2 at 3.99 and 4 at 4.05 Å)", "Pd1 and Pd2": "2 Pd at 3.05 Å and 7 La at 3.04 to 3.18 Å", "Pd3": "2 Au at 3.05 Å and 7 La (1 at 3.10, 4 at 3.14 and 2 at 3.20 Å)", "Au": "2 Pd at 3.05 Å and 7 La (4 at 3.13, 1 at 3.19 and 2 at 3.22 Å)"}, "shortest_distances_of_other_pairs_Å": {"Au–Au": 3.99}, "lowest_mixture_of_other_formulas": [{"formula": "LaPd", "space_group": "Cmcm", "share_of_atoms": 0.75, "formation_energy_eV_per_atom": -0.844, "structure_is_from": "the Materials Project"}, {"formula": "LaAu", "space_group": "Cmcm", "share_of_atoms": 0.25, "formation_energy_eV_per_atom": -0.9, "structure_is_from": "the Materials Project"}], "energy_above_that_mixture_meV_per_atom": 4}, "structure": {"cell": {"a": 3.989, "b": 4.7, "c": 11.177}, "sites": [["La", "1a", 0, 0, 0], ["La", "1b", 0, 0.5, 0.2763], ["La", "1c", 0.5, 0, 0.5014], ["La", "1d", 0.5, 0.5, 0.7643], ["Pd", "1a", 0, 0, 0.7226], ["Pd", "1b", 0, 0.5, 0.548], ["Pd", "1c", 0.5, 0, 0.2241], ["Au", "1d", 0.5, 0.5, 0.05]], "relaxed_in": "r²SCAN", "before_relaxation": {"source": "a calculated one from the Alexandria database", "space_group": "Pmm2", "cell": {"a": 3.983, "b": 4.743, "c": 11.181}, "sites": [["La", "1a", 0, 0, 0], ["La", "1b", 0, 0.5, 0.2774], ["La", "1c", 0.5, 0, 0.5014], ["La", "1d", 0.5, 0.5, 0.7658], ["Pd", "1a", 0, 0, 0.7241], ["Pd", "1b", 0, 0.5, 0.5483], ["Pd", "1c", 0.5, 0, 0.2256], ["Au", "1d", 0.5, 0.5, 0.0508]]}}, "notes_on_the_results": {"notes": ["The relaxed crystal is itself among the listed phases, one from Alexandria.", "No lower state came from starting with parallel or opposed spins."]}, "run_times": {"relaxation_and_ground_state": ["The learned potential PET-MAD, first guess at the structure, which DFT may not use (8 atoms): 12 s on 4 vCPUs (AMD EPYC).", "r²SCAN single point, 21 runs (8 atoms): from 16 s (180 k-points, light settings) to 39 s (180 k-points, spin-polarised, light settings) on 4 vCPUs (AMD EPYC), summing to 11 min.", "r²SCAN relaxation, 2 runs (8 atoms): 19 s (192 k-points, 6 steps) and 22 s (432 k-points, 5 steps) on 16 vCPUs (AMD EPYC).", "r²SCAN single point with band energies (8 atoms, 210 k-points, bands at 210 k-points): 17 s on 16 vCPUs (AMD EPYC).", "r²SCAN single point with density of states (8 atoms, 96 k-points, 768-point k-mesh for the density of states): 43 s on 4 vCPUs (AMD EPYC).", "r²SCAN+SOC single point with density of states (8 atoms, 96 k-points, 768-point k-mesh for the density of states): 51 s on 16 vCPUs (AMD EPYC).", "Together these used 77 vCPU-minutes."]}}